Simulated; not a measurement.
{"formula": "K2YPuTe4", "space_group": "P2/m", "property": "band gap", "method": {"name": "HSE06, without phonons or spin–orbit coupling", "program": "dft", "known_error": "We have no test on such magnets, and in our tests on four magnetic dioxides of actinides HSE06 missed the measured gap by 0.3 eV on average."}, "notes": ["Whether the gap is direct is judged in the zone of the magnetic cell, which is twice as large as the crystal's primitive cell and folds its bands.", "HSE06 with spin–orbit coupling isn't set up here for magnets.", "Spin–orbit coupling, which is left out, splits a partly filled f shell, and may change this gap markedly.", "The remaining notes are on the crystal's structure and ground state.", "A partly filled 5f shell has several states in r²SCAN, and a calculation can end in one that is up to 0.1 eV per atom above the lowest, with another gap and another ranking of the magnetic orders.", "r²SCAN+rVV10 can choose the wrong magnetic order, or give one to a crystal that really has none."], "caution": "The crystal's structure or ground state is in some doubt; see the notes after the results.", "structure": {"cell": {"a": 7.811, "b": 4.544, "c": 8.479, "beta": 108.03}, "sites": [["K", "1a", 0, 0, 0], ["K", "1e", 0.5, 0.5, 0], ["Y", "1f", 0, 0.5, 0.5], ["Pu", "1g", 0.5, 0, 0.5], ["Te", "2m", 0.2333, 0, 0.7124], ["Te", "2n", 0.2577, 0.5, 0.2863]], "relaxed_in": "r²SCAN+rVV10", "starting_structure": "a calculated one from the Alexandria database"}, "values": {"band_gap_eV": 1.94, "gap_type": "direct", "least_direct_gap_eV": 1.94, "band_gap_with_spin_orbit_eV": null}, "ground_state": {"method": "r²SCAN+rVV10", "program": "dft", "energy_above_hull_meV_per_atom": 0, "band_gap_eV": 0.79, "band_gap_with_spin_orbit_eV": 0.77, "magnetic_order": "antiferromagnetic"}, "notes_on_the_results": {"notes": ["The remaining notes are on the crystal's structure and ground state.", "The ground state's moments on plutonium are the spins alone, without the orbital moments that spin–orbit coupling brings. The real moments on plutonium, and their order, may be quite different, or they may vanish."]}, "run_times": {"this_property": ["HSE06 single point with band energies, 2 runs (16 atoms, 20 k-points, bands at 9 k-points, spin-polarised): 11 to 17 min each on 32 vCPUs (Intel Xeon).", "PBEsol+U single point, 3 runs (16 atoms, 6 k-points, spin-polarised): 9 s to 1.9 min each on 4 vCPUs, summing to 2.5 min.", "PBEsol+U search for the lowest filling of the orbitals (16 atoms, 6 k-points, spin-polarised, light settings): 69 s on 4 vCPUs (AMD EPYC).", "Together these used 15 vCPU-hours."]}}